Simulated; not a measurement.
{"formula": "ZnSnP2", "space_group": "I-42d", "property": "the elastic constants, and the bulk, shear and Young's moduli", "method": {"name": "small strains, starting from the crystal as relaxed in RPBE", "program": "our DFT code", "run_in": "RPBE", "as_run": ["Our DFT code strained the relaxed crystal, in RPBE."], "in_general": "The cell is strained slightly along each independent direction, its atoms are relaxed, and the elastic constants are read from the stresses, in the ground state's own method and magnetic order. The moduli are Hill's means for a dense polycrystal at 0 K. They say how a perfect crystal gives at first, and nothing of when it yields or breaks. Our DFT code, VASP or ABINIT gives the forces and stresses, and our own scripts fit the constants to them. Outside our DFT code they also relax the atoms, and they correct VASP's stress for its cutoff."}, "notes": ["Our DFT code strained the relaxed crystal, in RPBE."], "values": {"bulk_modulus_in_GPa": 59, "shear_modulus_in_GPa": 38, "Young's_modulus_in_GPa": 93}, "structure": {"cell": {"a": 5.761, "c": 11.538}, "sites": [["Zn", "4a", 0, 0, 0], ["Sn", "4b", 0, 0, 0.5], ["P", "8d", 0.2299, 0.25, 0.125]], "relaxed_in": "RPBE", "starting_structure": "a calculated one from the Materials Project"}, "notes_on_the_results": {"notes": ["Elastic constants in GPa (atoms relaxed under strains of about 1%, x along a and y in the plane of a and b): C₁₁ = 92.5, C₁₂ = 41.7, C₁₃ = 42.0, C₃₃ = 94.9, C₄₄ = 48.7, C₆₆ = 48.3.", "A polycrystal, by Hill's mean: bulk modulus 59.0 GPa, shear modulus 37.6 GPa, Young's modulus 93.0 GPa, Poisson's ratio 0.24."]}, "run_times": {"this_calculation": ["Our DFT code, RPBE relaxation in a fixed cell for the elastic constants, 2 runs (8 atoms, 245 k-points, 5 steps): 19 to 21 s each on 16 vCPUs (AMD EPYC).", "Our DFT code, RPBE relaxation in a fixed cell for the elastic constants, 2 runs (8 atoms, 245 k-points, 6 steps): 46 to 90 s each on 4 vCPUs.", "Together these used 20 vCPU-minutes."]}}